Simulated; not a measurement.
{"formula": "HgIn3F3", "space_group": "P2_1/m", "property": "electric field gradients and quadrupole couplings", "method": {"name": "r²SCAN+rVV10", "program": "dft", "known_error": "These runs use's own PAW data, which differ from the ground state's."}, "notes": ["The gradients are for atoms at rest. Vzz is the tensor's principal value of largest size. A coupling is the size of eQVzz/h, for the isotope's tabulated quadrupole moment Q (Stone, IAEA, INDC(NDS)-0833, 2021). A site's number counts its element's sites in the structure's order.", "Spin–orbit coupling is left out, which can move the gradients at and beside Hg and In. In our tests it moved some heavy elements' by next to nothing, and Bi's in Bi₂Se₃ by over half.", "We haven't compared a gradient at Hg with measurement, so the known error doesn't cover it."], "caution": "The crystal's structure or ground state is in some doubt; see the notes after the results.", "values": {"sites": {"Hg": {"Vzz_1e21_V_per_m2": 24.9, "asymmetry": 0.46, "Vzz_axis": "along b", "isotope": "201Hg", "quadrupole_coupling_size_MHz": 233, "highest_NQR_line_MHz": 121}, "In1": {"Vzz_1e21_V_per_m2": -4.67, "asymmetry": 0.14, "isotope": "115In", "quadrupole_coupling_size_MHz": 87.2, "highest_NQR_line_MHz": 14.5}, "In2": {"Vzz_1e21_V_per_m2": -10.8, "asymmetry": 0.36, "isotope": "115In", "quadrupole_coupling_size_MHz": 201, "highest_NQR_line_MHz": 33.1}, "In3": {"Vzz_1e21_V_per_m2": -9.21, "asymmetry": 0.66, "isotope": "115In", "quadrupole_coupling_size_MHz": 172, "highest_NQR_line_MHz": 27.6}, "F1": {"Vzz_1e21_V_per_m2": -0.95, "asymmetry": 0.41}, "F2": {"Vzz_1e21_V_per_m2": -2.22, "asymmetry": 0.58}, "F3": {"Vzz_1e21_V_per_m2": -5.7, "asymmetry": 0.21}}}, "structure": {"cell": {"a": 8.663, "b": 3.839, "c": 9.909, "beta": 117.95}, "sites": [["Hg", "2e", 0.0154, 0.25, 0.2934], ["In", "2e", 0.2168, 0.25, 0.6377], ["In", "2e", 0.3611, 0.25, 0.3071], ["In", "2e", 0.7003, 0.25, 0.9929], ["F", "2e", 0.3876, 0.25, 0.9069], ["F", "2e", 0.4815, 0.25, 0.5789], ["F", "2e", 0.6173, 0.25, 0.2969]], "relaxed_in": "r²SCAN+rVV10", "starting_structure": "a calculated one from the Alexandria database"}, "ground_state": {"method": "r²SCAN+rVV10", "program": "dft", "energy_above_hull_meV_per_atom": 87, "magnetic_order": "none"}, "notes_on_the_results": {"notes": ["At In1, In2, In3, F1, F2 and F3, a coarser mesh of k-points may change the gradient by up to a quarter, or by 0.04 × 10²¹ V/m² where it is small.", "The remaining notes are on the crystal's structure and ground state.", "The crystal's relaxation moved far from the starting structure."]}, "run_times": {"this_property": ["r²SCAN+rVV10 single point with electric field gradients (14 atoms, 660 k-points): 2.6 min on 4 vCPUs (Intel Xeon).", "r²SCAN+rVV10 single point with electric field gradients on a coarser k-mesh as a check (14 atoms, 300 k-points): 73 s on 4 vCPUs (Intel Xeon).", "Together these used 15 vCPU-minutes."]}}